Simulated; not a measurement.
{"material": "amorphous Nb₃₂Ba₉Te₅₉ oxide", "nominal_atomic_percent": {"Ba": 2.93, "Nb": 10.42, "O": 67.43, "Te": 19.22}, "how_its_cells_were_made": "The learned potential PET-MAD-S 1.6 cooled 6 melts of about 99 atoms (starting temperature 3500 to 4100 K) at 76 to 90 K/ps, with its pressure corrected to DFT's, to 45% of their starting temperature, and then to 300 K in a few ps. VASP, in r²SCAN+rVV10 without spin, then relaxed each glass's atoms and volume at 0 K. Springs kept the hot anions from pairing. So fast a quench leaves more disorder than a real glass has, and the composition may really crystallise or unmix.", "cell": "Number 6 of 6. One cell's values scatter about the glass's.", "atoms_in_the_cell": {"Ba": 3, "Nb": 10, "O": 66, "Te": 19}, "structure": {"method": "A learned potential's quench, last relaxed in r²SCAN+rVV10 by our DFT code.", "cubic_cell_side_angstrom": 11.678, "positions_angstrom": {"Ba": [[9.37, 8.15, 7.76], [7.35, 4.32, 1.75], [10.4, 11.27, 10.67]], "Nb": [[0.42, 0.85, 2.39], [5.32, 5.53, 4.47], [6.07, 5.82, 8.39], [2.2, 10.32, 0.35], [8.09, 4.95, 5.95], [3.54, 2.98, 3.01], [7.52, 2.98, 9.9], [5.65, 8.88, 6.44], [10.29, 4.36, 10.04], [1.7, 1.51, 6.0]], "O": [[0.29, 8.9, 7.65], [6.73, 8.76, 0.19], [9.35, 10.87, 8.15], [4.1, 1.82, 9.36], [1.68, 0.36, 4.19], [4.46, 4.49, 8.44], [4.29, 1.14, 3.68], [11.42, 3.63, 8.44], [7.25, 4.98, 4.28], [0.87, 9.42, 10.65], [9.39, 8.76, 10.53], [1.77, 6.73, 11.25], [1.02, 11.61, 6.87], [10.87, 11.46, 3.56], [5.76, 7.35, 5.12], [2.4, 2.46, 7.42], [3.45, 0.31, 6.25], [7.57, 2.16, 3.09], [1.43, 6.68, 6.73], [0.79, 1.42, 10.01], [6.09, 4.86, 6.54], [2.61, 9.32, 6.2], [10.04, 9.46, 5.33], [1.96, 2.05, 2.33], [8.29, 1.17, 9.66], [6.5, 2.52, 8.33], [0.74, 5.32, 4.51], [8.32, 6.97, 2.38], [3.07, 11.22, 1.85], [6.13, 2.53, 11.15], [2.85, 3.01, 11.39], [2.78, 8.21, 9.03], [9.1, 6.56, 5.22], [10.3, 5.21, 2.93], [7.02, 10.44, 9.8], [9.97, 4.38, 6.29], [0.27, 4.02, 10.94], [5.99, 10.42, 2.18], [8.98, 3.66, 8.65], [4.93, 3.61, 4.19], [8.29, 0.1, 4.96], [7.27, 9.37, 6.95], [8.03, 2.86, 5.82], [4.66, 2.84, 1.47], [2.39, 3.08, 4.84], [5.32, 5.95, 2.75], [0.84, 6.45, 2.03], [4.03, 8.5, 2.85], [3.47, 5.73, 5.22], [4.68, 10.12, 7.51], [6.84, 4.79, 9.81], [4.8, 6.5, 10.14], [8.46, 11.02, 0.74], [7.18, 7.47, 9.42], [10.92, 2.03, 1.97], [10.07, 6.1, 9.93], [7.87, 6.01, 7.53], [3.2, 11.02, 10.75], [3.61, 8.61, 11.66], [8.94, 3.63, 11.2], [2.65, 4.62, 2.66], [0.62, 11.41, 0.85], [5.56, 9.84, 4.71], [11.67, 2.36, 5.9], [1.71, 8.78, 1.59], [5.2, 7.42, 7.72]], "Te": [[1.59, 3.03, 9.83], [7.05, 1.6, 4.72], [7.62, 11.49, 8.4], [9.78, 6.98, 3.46], [10.16, 11.28, 5.31], [6.72, 10.73, 0.35], [2.66, 7.2, 1.31], [1.08, 7.77, 9.81], [0.61, 4.7, 2.66], [0.95, 8.35, 6.02], [1.98, 4.85, 5.89], [10.22, 2.76, 7.19], [5.84, 8.71, 3.14], [4.54, 8.32, 9.94], [8.1, 7.57, 11.05], [3.4, 11.2, 3.74], [4.34, 1.83, 11.48], [2.79, 10.77, 7.55], [4.65, 2.74, 7.77]]}}, "density": {"method": "The volume that VASP's r²SCAN+rVV10 gave after the learned potential's quench.", "known_error": "It was 4% from the measured density (root mean square) in 45 oxide glasses and dense films.", "g_per_cm3": 5.03}, "thermal_conductivity": {"method": "Calculated by the harmonic theory of Allen and Feldman, in r²SCAN+rVV10 without spin, by our plane-wave PAW DFT code. That relaxed the cell's atoms again at its volume, to 0.003 eV/Å, and found its force constants by perturbation theory, at 500 eV and Γ. They were interpolated to 4×4×4 wavevectors, with the long-ranged forces of the Born charges. A mode's diffusivity sums its couplings to the others by the heat flux, and we gave that sum's delta function a Gaussian's standard deviation of 0.96 meV, which is four spacings of the lower half of the modes. The modes have Bose–Einstein statistics, and the structure is frozen at every temperature. Anharmonicity, the long free paths of sound waves, any electrons' heat and a film's interfaces are left out.", "known_error": "It usually reads low, and it failed its check on films. For about 55 bulk oxide glasses at room temperature, it gave a median 0.8 of the measured value, and 0.65 to 1.1 for eight in ten. About a quarter of those were measured as diffusivities, which we multiplied by our own heat capacities. For 19 oxide and nitride films the median was 0.8 too, but that range was 0.5 to 1.6, and it predicted the changes between one laboratory's films no better than assuming none. In–Zn and In–Ga–Zn oxides read 0.45 to 0.75, and no oxide of Hf or Zr could be checked. Other temperatures are nearly unchecked, and the cold values can be much lower still, as Si₃N₄'s was at 100 K.", "at_300_k_w_per_m_k": 0.473, "along_x_y_and_z_at_300_k_w_per_m_k": [0.48, 0.492, 0.448], "by_temperature_w_per_m_k": {"100 K": 0.265, "150 K": 0.342, "200 K": 0.399, "250 K": 0.442, "300 K": 0.473, "400 K": 0.514, "500 K": 0.538, "600 K": 0.552}}, "dielectric_response": {"method": "Perturbation theory in r²SCAN+rVV10 by our DFT code, on a shifted 2×2×2 mesh, with the ions' part from the harmonic modes at Γ. One soft mode can dominate that part in a cell.", "known_error": "These weren't themselves checked against measurements. In 356 oxide cells both constants were a median 2% above those of a method in VASP, whose static constant erred by about 25% against measured oxides. That one was 1.6 to 1.8 times too high for five of nine films with much La or Zr, and only 0.4 to 0.6 of the four highest measured constants, those of Nb₂O₅, SrTa₂O₆, LaLuO₃ and a bismuth borate.", "electronic_dielectric_constant": 4.22, "static_dielectric_constant": 22.3, "mean_born_charges_e": {"Ba": 3.0, "Nb": 5.92, "O": -2.2, "Te": 4.07}}, "run_times": ["r²SCAN+rVV10 relaxation, perturbation theory with a field and Allen–Feldman sums in our DFT code (98 atoms): 699 s on 16 vCPUs (AMD EPYC)."]}